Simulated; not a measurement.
{"formula": "CoTiTe2", "space_group": "Cmce", "property": "magnetic ground state among collinear orders", "method": {"name": "r²SCAN+rVV10", "program": "dft", "known_error": "On metals of V to Ni other than oxides and halides in our tests, it told rightly whether a magnet has a net moment or is an antiferromagnet in 82 of 96, made strong magnets' net moments 14% too large on average, and gave moments to 13 of 22 that have no magnetic order. Its competing phases and elements may have used any of our builds. Put on one zero, their energies agreed within 0.13 meV per atom in nine of ten, but about one magnetic run in fifty ended in another state."}, "notes": ["The moments are spins alone, and a site's is that within a sphere whose radius is about 0.4 of its atom's shortest bond.", "A label such as Te1 counts that element's sites, in the structure's order.", "The values with spin–orbit coupling rest on a further run, with no atom moved and the spins started along c. All the others leave it out.", "Moments that are too large can reverse the polarisation's sign, as they do in iron.", "In our tests, without rVV10, r²SCAN made most magnetic metals' net moments too large, a few by over half. A weak moment can be several times too large, and even a large one may not be real.", "r²SCAN puts the magnetic metals Cr, Fe and Co too low in energy beside many of their compounds, so this crystal's energy above the hull may be too high."], "caution": "Some of these results are doubtful; see the notes after them.", "values": {"magnetic_order": "ferrimagnetic", "kind_of_order_is_decided_in_this_method": false, "net_moment_μB_per_formula_unit": 0.98, "magnetisation_T": 0.13, "site_moments_μB": {"Co": 1.32, "Ti": -0.36, "Te1": 0.05, "Te2": 0.05}, "spin_polarisation_at_fermi_level_percent": -41, "with_spin_orbit": {"sizes_of_spin_moments_μB": {"Co": 1.31, "Ti": 0.34}, "net_spin_moment_μB_per_formula_unit": 0.99}, "without_it_on_the_same_k_points": {"sizes_of_spin_moments_μB": {"Co": 1.32, "Ti": 0.34}, "net_spin_moment_μB_per_formula_unit": 1.01}, "list_of_orders": [{"order": "spins opposed in none of the Co–Co pairs at 2.53 Å, none at 4.11 Å, all at 6.46 Å and all at 7.10 Å", "energy_meV_per_magnetic_atom": -0.3}, {"order": "parallel spins on Co with Ti opposed", "energy_meV_per_magnetic_atom": 0}, {"order": "spins opposed in none of the Co–Co pairs at 2.53 Å, half at 4.11 Å, none at 6.46 Å and half at 7.10 Å (0.2 μB on Ti)", "energy_meV_per_magnetic_atom": 37}, {"order": "spins opposed in none of the Co–Co pairs at 2.53 Å, half at 4.11 Å, half at 6.46 Å and none at 7.10 Å", "energy_meV_per_magnetic_atom": 38}, {"order": "spins opposed in all of the Co–Co pairs at 2.53 Å, all at 4.11 Å, all at 6.46 Å and none at 7.10 Å (no moment on Ti)", "energy_meV_per_magnetic_atom": 107}]}, "structure": {"cell": {"a": 7.8, "b": 14.687, "c": 6.33}, "sites": [["Co", "8f", 0, 0.0581, 0.147], ["Ti", "8d", 0.2842, 0, 0], ["Te", "8e", 0.25, 0.158, 0.25], ["Te", "8f", 0, 0.1069, 0.7544]], "relaxed_in": "r²SCAN+rVV10", "starting_structure": "a calculated one, made by putting other elements into a structure from the Materials Project or the Crystallography Open Database and relaxing it with the learned potential PET-OMat"}, "ground_state": {"method": "r²SCAN+rVV10", "program": "dft", "energy_above_hull_meV_per_atom": 72}, "notes_on_the_results": {"notes": ["By their coarse meshes of k-points, the list's energies can be several meV off.", "The polarisation is averaged over about 0.1 eV, and is negative since it favours the minority spin.", "Another structure of this formula, one from our own calculations in space group P3m1, lies 47 meV per atom below the crystal.", "The magnetic order is undecided, since the lowest states are too close to rank with confidence. One of them has opposed spins and no net moment, and the values are for another.", "No state is clearly lower than this one, of those found from 21 collinear starts. The list's distances and energies, per Co, are from rougher runs with fewer k-points, on the structure relaxed from parallel spins. With the two compared states relaxed and with the full k-points, the best other state lies 0.3 meV per Co lower. That is so slight that the state that parallel spins led to is shown by convention. The list leaves out further states, from +41 up."]}}